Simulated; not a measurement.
{"series": "the O vacancy in a stack of nitrided SiO₂ on Si(001), by its depth at interface 1, Si(001) under nitrided SiO₂", "what_changes": "its depth, and with it the local bonds and strain, and the potential of any built-in field, which in a glass is an accident of this small cell", "about": "These values are gathered from the members' own records, and the series may have further members that aren't given here. A pair of members is compared in the methods that have both. The methods disagree on it if two put it in opposite orders, each by more than any stated margin, and it's otherwise too close to tell if one is within that margin. Signs are counted likewise. A percentage is null where the mean size is within the margin. Agreement between methods doesn't show that they're right.", "quantities": [{"quantity": "the formation energy of charge 0, in eV, with atoms exchanged with their elements", "methods_and_checks": ["Plane-wave PAW DFT, with waves that fade out about a cutoff of 510 eV and end at 561, the one k-point (¼, ¼, ¼) and 0.01 eV of Gaussian smearing. The meta-GGA r²SCAN and the screened hybrid HSE06 each relaxed all the atoms, at a fixed lattice. Each cell is a periodic stack of 200 to 350 atoms or so, and a charge's images are corrected for in a model of layered dielectrics. Each charge has the lowest form that a search found near that site with the charge kept at the defect. Where a level lies outside the stack's gap, one of its charges is only metastable, and may lie several eV over a form that gives its carrier to the bands. A layer's band edges are calculated apart, in the same functional on a k-mesh, and lined up by the potential at its inner atoms. They are the bulk material's, and lack a thin layer's confinement, though a monolayer's are those of the lone sheet. A crystal's have r²SCAN's shift from spin–orbit coupling, which nothing else has, and a glass's lie in the tails of its bands. Against 10 measured levels of dangling bonds at Si and SiC under SiO₂, HSE06 was 0.58 eV off on average (28% of the gap). That failed our check, as it did no better between like cases than predicting no change. On Si its +1/0 levels were on average 0.31 eV too low (28%), and its 0/−1 levels 0.13 eV too high (12%). On SiC those of a C adatom over a second-layer C, which may not be the measured centre, were 2.01 eV too high (62%). Against 46 measured levels of main-group defects in bulk crystals, placed in the middle of such stacks' channels, HSE06 gave a value for 43, and was 0.13 eV off on average (7% of the gap). That missed our marks, but beat predicting no change between like cases. Against 24 measured levels of transition metals placed likewise, HSE06 was 0.18 eV off on average (13% of the gap). That passed our check. Against 9 measured levels in insulators, which are less surely assigned, HSE06 gave a value for 7, and was 0.54 eV off on average (8% of the insulator's calculated gap), mostly too low. That missed our marks, but beat predicting no change between like cases. Against 36 measured valence offsets at insulators, HSE06 was 0.73 eV off on average (36% of their size), mostly too low. That missed our marks, but beat predicting no change between like cases. HSE06's isotropic hyperfine couplings were a median of 22% from 9 measured ones. That missed our marks, but beat predicting no change between like cases."], "members": [{"member": "0.9 Å into the Si from interface 1, Si(001) under nitrided SiO₂ (at O202, which was bonded to two Si)", "HSE06": 4.51, "HISS": 4.92, "r²SCAN": 4.67}, {"member": "0.1 Å into the amorphous SiO₂ from interface 1, Si(001) under nitrided SiO₂ (at O235, which was bonded to two Si)", "HSE06": 4.94, "HISS": 5.34, "r²SCAN": 5.09}, {"member": "1.1 Å into the amorphous SiO₂ from interface 1, Si(001) under nitrided SiO₂ (at O201, which was bonded to two Si)", "HSE06": 5.33, "HISS": 5.8, "r²SCAN": 5.49}, {"member": "2.7 Å into the amorphous SiO₂ from interface 1, Si(001) under nitrided SiO₂ (at O214, which was bonded to two Si)", "HSE06": 5.19, "HISS": 5.55, "r²SCAN": 5.41}, {"member": "4.0 Å into the amorphous SiO₂ from interface 1, Si(001) under nitrided SiO₂ (at O233, which was bonded to two Si)", "HSE06": 5.52, "HISS": 5.95, "r²SCAN": 5.67}, {"member": "5.4 Å into the amorphous SiO₂ from interface 1, Si(001) under nitrided SiO₂ (at O244, which was bonded to two Si)", "HSE06": 5.04, "HISS": 5.47, "r²SCAN": 5.22}], "agreement": {"margin": 0.05, "all methods": {"on_each_member's_sign": {"agree": 6, "disagree": 0}, "on_each_pair's_order": {"agree": 15, "disagree": 0}}, "HISS against HSE06": {"on_each_member's_sign": {"agree": 6, "disagree": 0}, "on_each_pair's_order": {"agree": 15, "disagree": 0}, "mean_difference": 0.417, "mean_absolute_difference_as_percent_of_the_mean_size": 8.2, "mean_absolute_difference_in_changes_between_members_as_percent_of_their_mean_size": 10.4}, "r²SCAN against HSE06": {"on_each_member's_sign": {"agree": 6, "disagree": 0}, "on_each_pair's_order": {"agree": 15, "disagree": 0}, "mean_difference": 0.17, "mean_absolute_difference_as_percent_of_the_mean_size": 3.3, "mean_absolute_difference_in_changes_between_members_as_percent_of_their_mean_size": 6.9}}}, {"quantity": "the level +2/+1, in eV over the valence edge of Si"}, {"quantity": "the level +2/0, in eV over the valence edge of Si"}, {"quantity": "the level +1/0, in eV over the valence edge of Si"}, {"quantity": "the formation energy of charge +2, in eV, with atoms exchanged with their elements and the Fermi level at the valence edge of Si"}, {"quantity": "the formation energy of charge +1, in eV, with atoms exchanged with their elements and the Fermi level at the valence edge of Si"}]}